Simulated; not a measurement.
{"series": "Rh(PF3)3*, on the clean faces of conductors", "what_changes": "the face", "about": "These values are gathered from the members' own records, and the series may have further members that aren't given here. A pair of members is compared in the methods that have both. The methods disagree on it if two put it in opposite orders, each by more than any stated margin, and it's otherwise too close to tell if one is within that margin. Signs are counted likewise. A percentage is null where the mean size is within the margin. Agreement between methods doesn't show that they're right.", "quantities": [{"quantity": "the energy of Rh(solid) + 9 HF(g) + 3 PH3(g) → Rh(PF3)3* + 9 H2(g), in eV", "methods_and_checks": ["Plane-wave PAW DFT. rev-vdW-DF2 made the structures and vibrations, from starts that learned potentials proposed, and r²SCAN+rVV10, optB88-vdW and RPBE are single points on those structures. optB88-vdW is close kin to rev-vdW-DF2, so their agreement shows little, and RPBE has no dispersion, so it binds large fragments too weakly. A star marks what is adsorbed. Each fragment is alone in its cell on a clean face, where a film that grows is crowded and rough. Energies are electronic, with no zero-point energy unless they say so. Against 9 binding energies of H, O and small molecules on Ru, Rh and Ir, derived from measurements, the mean absolute error was 0.33 eV (29% of the mean size) in rev-vdW-DF2, 0.49 (43%) in r²SCAN+rVV10, 0.33 (29%) in optB88-vdW and 0.29 (25%) in RPBE. In rev-vdW-DF2, all of them were too strong. RPBE's error is mostly that of NH₃ and two alkanes, which it binds too weakly or not at all. In rev-vdW-DF2, 7 differences between them of over 0.2 eV (0.61 on average) were 25% off, and 100% had the right sign. So rev-vdW-DF2 missed our pass mark (0.2 eV and 25%, with differences under 50% off and 85% right in sign). Trends between faces are barely tested. No measured case had a halogen, a precursor or a large ligand, or was on Mo or a compound. In all 26 whole reactions that were checked against tabulated enthalpies (of metal halides, carbonyls and RuO₄), all four methods put the way from the gaseous precursor to the film too far uphill, by a mean 1.6 to 1.9 eV a molecule (47% to 57% of the mean size). Their spread doesn't show this error, and how it's shared among the steps is unknown."], "members": [{"member": "MnP-type RhSi(011)", "rev-vdW-DF2": -7.9, "r²SCAN+rVV10": -8.91, "optB88-vdW": -8.38, "RPBE": -5.39}, {"member": "Rh(111)", "note": "It is 0.13 eV higher in rev-vdW-DF2 in the lowest pose found with no bond past the usual limit. In DFT 2 of its 5 starts didn't stay whole, and the lowest of those became Rh(PF3)2* + PF3*, so this minimum may be a high and short-lived one, whose energy is no guide to how strongly the face binds it.", "rev-vdW-DF2": -7.78, "r²SCAN+rVV10": -9.09, "optB88-vdW": -8.3, "RPBE": -4.77}, {"member": "RhAl(110)", "rev-vdW-DF2": -7.72, "r²SCAN+rVV10": -8.72, "optB88-vdW": -8.22, "RPBE": -5.08}], "agreement": {"margin": 0.05, "all methods but RPBE": {"on_each_member's_sign": {"agree": 3, "disagree": 0}, "on_each_pair's_order": {"agree": 2, "disagree": 1}}, "all methods": {"on_each_member's_sign": {"agree": 3, "disagree": 0}, "on_each_pair's_order": {"agree": 1, "disagree": 2}}, "r²SCAN+rVV10 against rev-vdW-DF2": {"on_each_member's_sign": {"agree": 3, "disagree": 0}, "on_each_pair's_order": {"agree": 2, "disagree": 1}, "mean_difference": -1.11, "mean_absolute_difference_as_percent_of_the_mean_size": 14.2, "mean_absolute_difference_in_changes_between_members_as_percent_of_their_mean_size": 172.2}, "optB88-vdW against rev-vdW-DF2": {"on_each_member's_sign": {"agree": 3, "disagree": 0}, "on_each_pair's_order": {"agree": 3, "disagree": 0}, "mean_difference": -0.5, "mean_absolute_difference_as_percent_of_the_mean_size": 6.4, "mean_absolute_difference_in_changes_between_members_as_percent_of_their_mean_size": 22.2}, "RPBE against rev-vdW-DF2": {"on_each_member's_sign": {"agree": 3, "disagree": 0}, "on_each_pair's_order": {"agree": 2, "disagree": 1}, "mean_difference": 2.72, "mean_absolute_difference_as_percent_of_the_mean_size": 34.9, "mean_absolute_difference_in_changes_between_members_as_percent_of_their_mean_size": 277.8}}}]}